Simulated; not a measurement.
{"formula": "Mg5Ti", "space_group": "Pmma", "property": "plasma frequency and Fermi velocity", "method": {"name": "r²SCAN", "program": "The DFT code and BoltzTraP2 26.3.1", "known_error": "In our tests on 28 metals, its plasma frequencies missed the measured ones by 13% in the median and were mostly too high, most of all in the magnets Fe and FeSn, at 1.7 and 2.6 times the measured."}, "notes": ["BoltzTraP2 interpolated the bands from 3442 irreducible k-points. The sums over the Fermi surface are at 300 K, without spin–orbit coupling. The plasma frequency is Drude's, unscreened. All electrons are taken to have one mean free path λ, which isn't calculated. Correlations that make electrons heavier are left out.", "These are the figures of the magnetic order that is given, and can change much with that order.", "The remaining notes are on the crystal's structure and ground state.", "r²SCAN can give a metal moments that are too large, or that the real one lacks, and can choose the wrong order."], "caution": "The crystal's structure or ground state is in some doubt; see the notes after the results.", "structure": {"cell": {"a": 4.85, "b": 14.94, "c": 3.527}, "sites": [["Mg", "2e", 0.25, 0, 0.2499], ["Mg", "4k", 0.25, 0.1694, 0.7496], ["Mg", "4k", 0.25, 0.3408, 0.2466], ["Ti", "2f", 0.25, 0.5, 0.7384]], "relaxed_in": "r²SCAN", "starting_structure": "a calculated one from the Alexandria database"}, "values": {"plasma_frequency_eV": 3.09, "rms_fermi_velocity_1e5_m_per_s": 4.63, "resistivity_times_mean_free_path_1e-16_ohm_m2": 26.2, "lowest_plasma_frequency_eV": 2.3, "highest_plasma_frequency_eV": 3.47, "resistivity_times_mean_free_path_along_best_axis_1e-16_ohm_m2": 21.3, "resistivity_times_mean_free_path_along_worst_axis_1e-16_ohm_m2": 38.4}, "ground_state": {"method": "r²SCAN", "program": "dft", "energy_above_hull_meV_per_atom": 60, "magnetic_order": "antiferromagnetic"}, "notes_on_the_results": {"notes": ["The plasma frequency is 3.47 eV along a, 3.36 along c and 2.30 along b, with a root mean square of 3.09. On their own k-mesh, these sums have 0.36 states per eV and atom at the Fermi level.", "The resistivity times λ is 21.3 × 10⁻¹⁶ Ω m² along a, 24.0 along c and 38.4 along b, with a harmonic mean of 26.2.", "The remaining notes are on the crystal's structure and ground state.", "The crystal's relaxation began in space group P-6m2 with 6 atoms in the primitive cell, and didn't keep that symmetry.", "Against the structure on which the magnetic orders were first compared, the lowest one's relaxation strains the crystal by up to 12.2% and shifts atoms by up to 0.45 Å."]}, "run_times": {"this_property": ["r²SCAN single point with band energies, 18 runs (24 atoms, 256 k-points, spin-polarised): from 74 s (bands at 36 k-points) to 5.1 min (bands at 490 k-points) on 16 vCPUs, summing to 67 min.", "BoltzTraP2, band interpolation and Boltzmann transport, 5 runs (24 atoms, 26 bands): from 3 s (36 irreducible k-points) to 15 s (1,300 irreducible k-points) on 4 vCPUs (AMD EPYC), summing to 32 s.", "BoltzTraP2, band interpolation and Boltzmann transport (24 atoms, 26 bands, 3,442 irreducible k-points): 47 s on 32 vCPUs (Intel Xeon).", "Together these used 18 vCPU-hours."]}}